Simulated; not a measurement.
{"formula": "BaYb2CuO5", "space_group": "Pnma", "property": "a calculation that gave no result", "of": "the electronic and static permittivities, Born charges and optical vibrations at Γ", "method": {"name": "the dielectric response, starting from the crystal as relaxed in r²SCAN+rVV10", "program": "our DFT code", "in_general": "Perturbation theory gives the electronic permittivity and, except in most magnets, the Born charges. Where it can't take the ground state's functional, another stands in. Harmonic vibrations give the ions' part. Against measurements, r²SCAN's electronic permittivity was typically 5% off (HSE06's 2%), at worst 31% high or 66% low, and the top frequency 3%. Across 120 crystals, r²SCAN's static permittivity was typically 4% off below 20, and 21% above. Our DFT code gives the electrons' response and force constants. A repeat uses VASP. Our own scripts take slopes where runs give only forces or Berry phases, impose symmetry and sum rules, find the modes, and apply Gonze and Lee's formulas."}, "notes": ["Its times may leave out other runs that it had begun."], "structure": {"cell": {"a": 11.984, "b": 5.578, "c": 7.038}, "sites": [["Ba", "4c", 0.0958, 0.25, 0.0699], ["Yb", "4c", 0.2125, 0.25, 0.6163], ["Yb", "4c", 0.426, 0.25, 0.8967], ["Cu", "4c", 0.3392, 0.25, 0.2831], ["O", "4c", 0.3989, 0.25, 0.5831], ["O", "8d", 0.0675, 0.5054, 0.6644], ["O", "8d", 0.228, 0.0032, 0.3583]], "relaxed_in": "r²SCAN+rVV10", "starting_structure": "a measured one from the Crystallography Open Database"}, "notes_on_the_results": {"notes": ["The electrons did not reach self-consistency."]}, "run_times": {"this_calculation": ["Our DFT code, r²SCAN+rVV10 finite-difference Γ-point phonons with their ground state, with its SCF unconverged (36 atoms, 80 k-points, spin-polarised): 16 min on 16 vCPUs (AMD EPYC).", "Our DFT code, r²SCAN+rVV10 single point with Berry-phase polarisation, with its SCF unconverged, 12 runs (36 atoms, 168 k-points, spin-polarised): 26 to 48 min each on 16 vCPUs, summing to 7.2 h.", "Our DFT code, r²SCAN+rVV10 single point with Berry-phase polarisation, 2 runs (36 atoms, 168 k-points, spin-polarised): 33 to 34 min each on 16 vCPUs.", "Together these used 137 vCPU-hours."]}}